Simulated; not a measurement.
{"material": "amorphous SiO₂/largely crystalline HfO₂ with an oxide layer of 75% B and 25% Sm", "family": "dipole layers between amorphous silica and largely crystalline hafnia", "design": {"dopant": "Sm", "codopant": "B", "share": 75}, "added_cations_1e14_per_cm2": {"B": 5.44, "Sm": 1.81}, "method": "Learned potentials made this structure. NEP89 quenched the two films, and PET-MAD relaxed them, and then, with every mass set to 25 u, melted the middle of the stack at 5000 K, held it at 3200 K for 4.5 ps, cooled it to 1400 K in 9 ps and then to 100 K, and relaxed it. r²SCAN in our DFT code at 500 eV (PAW, Γ point, dipole correction) then relaxed it for up to 12 steps, towards 0.12 eV/Å. Atoms tagged 0 stayed where the potentials put them, and those tagged 2 moved as one body. The undoped stacks' and crystalline oxides' values were calculated beforehand in our DFT code, with the same PAW files. A threshold shift is the vacuum step of a blank, which is the same stack with a layer of HfO₂, less this stack's. The learned potential is poor for open 4f shells, so it melted Y in place of Sm, and only the DFT relaxation tells the two apart. There Sm is trivalent, with its 4f electrons held in the core, so their levels are left out of the gap.", "check_against_measurements": "This method missed its check: for six elements, differences between mean shifts were 0.32 V off, where 0.25 was allowed and predicting no change gives 0.44. That supports a large change's direction, and not its size. The other quantities are unchecked. No measured shift was compared for B. No measured shift was compared for Sm.", "limits": "There is no silicon channel, gate metal or fixed charge, and the layer was put at the interface by hand. The potentials have no explicit long-range electrostatics. PET-MAD's energies favour large dipoles more than r²SCAN's do, so it probably exaggerates differences between layers. The slab's free faces can set its gap. The melt's height is fixed by an assumed volume for each oxide, which the added thickness mostly repeats.", "note": "This is one small glass. Its step scatters from glass to glass by 0.6 to 1.2 V, depending on the layer, so only the mean of many is a prediction. A state's shares are as our DFT code divides it among the atoms, and another division would give other shares.", "caution": "Some of these results are doubtful; see the notes after them.", "zero_of_the_shifts": "The blank only adds HfO₂ to HfO₂, which should shift nothing, yet its vacuum step lies 0.26 ± 0.05 V from that of the stack with no layer, for an unknown cause. So the zero of these shifts is unsure by about that much, and those from the blank were mostly more negative than the measured ones. This layer's mean shift is negative from the blank and positive from the stack with no layer, so the calculation doesn't show which way it moves a threshold.", "threshold_shift_of_all_cells_V": {"mean": -0.208, "standard_error": 0.078, "cells": 127, "mean_from_the_stack_with_no_layer": 0.052}, "r2SCAN": {"vacuum_step_hafnia_less_silica_eV": -0.957, "slab_gap_eV": 3.478, "highest_filled_state_shares": {"Si": 0.04, "O": 0.95, "Hf": 0.0, "B": 0.0, "Sm": 0.01}, "lowest_empty_state_shares": {"Si": 0.0, "O": 0.46, "Hf": 0.54, "B": 0.0, "Sm": 0.0}, "threshold_shift_V": -0.005, "largest_force_left_eV_per_angstrom": 0.1, "dopants": {"B": {"effective_coordination_number": 2.98, "oxygen_bond_angstrom": 1.367, "share_of_its_oxygens_on_Si": 0.44, "share_of_its_oxygens_on_Hf": 0.56}, "Sm": {"effective_coordination_number": 5.1, "oxygen_bond_angstrom": 2.295, "share_of_its_oxygens_on_Si": 0.5, "share_of_its_oxygens_on_Hf": 0.5}}, "Si_O_Si_bridges": 40, "oxygens_on_one_Si": 15, "O_O_bonds": 0}, "structure_from_the_learned_potentials": {"cell_angstrom": [10.5, 10.5, 29.0], "elements": "Si O Si O O Si Si O Si O O O O Si O Si O O O O Si O Si O O Si Si Si O O O O Si O O Si O O O Si O O O Si O Si O O O O O O O Si Si O O O O O O O Si Si Si O Si O O Si O O Hf Hf Hf Hf Hf O O O Hf Hf O Hf Hf O O O O O O Hf O O O O O O Hf Hf O Hf O O O O O O Hf O O O Hf O Hf O Hf Hf O O O O O Hf O Hf O O O O O Hf Hf O Hf Hf O O O O O O O O O B O B O B O O O O Sm B O O O Sm B O O B", "tags": "11110010100100000000010111100001010100101010001010110011000111111111001122212222211122112112121211111212111212122212112122121212122112212111212211111111111111111111", "positions_angstrom": [[7.197, 4.807, 9.156], [5.036, 2.544, 16.884], [4.061, 2.02, 11.448], [1.451, 9.114, 12.837], [0.617, 8.298, 5.865], [5.634, 7.336, 8.546], [5.516, 7.072, 14.36], [6.863, 6.361, 8.996], [0.852, 10.245, 13.839], [8.092, 10.269, 7.942], [0.619, 5.64, 6.001], [5.507, 8.037, 10.061], [3.835, 1.949, 5.375], [0.667, 4.243, 6.831], [4.625, 6.351, 7.72], [8.202, 0.136, 6.347], [4.425, 3.103, 7.616], [7.179, 9.641, 5.535], [0.771, 4.534, 8.43], [8.822, 2.155, 8.576], [4.677, 1.736, 8.455], [6.02, 4.047, 9.959], [8.435, 2.931, 7.209], [3.982, 9.583, 12.1], [6.659, 4.762, 12.375], [5.426, 4.562, 11.391], [5.359, 10.298, 12.674], [1.352, 7.004, 6.461], [7.817, 1.752, 6.224], [5.42, 7.312, 5.374], [9.778, 3.491, 6.509], [2.072, 9.387, 10.236], [3.579, 0.453, 6.018], [8.616, 3.183, 13.032], [2.006, 3.444, 6.398], [2.603, 8.877, 11.743], [9.753, 10.49, 5.867], [1.272, 7.04, 8.095], [4.535, 5.878, 11.123], [5.799, 8.831, 5.94], [6.594, 9.494, 12.002], [2.869, 7.014, 5.913], [5.375, 1.233, 11.913], [7.788, 0.97, 8.99], [6.238, 1.427, 8.779], [0.658, 9.84, 6.363], [8.536, 4.864, 10.063], [2.009, 0.063, 5.808], [10.449, 6.528, 10.232], [0.725, 9.852, 7.972], [8.111, 0.656, 10.495], [10.307, 0.662, 13.129], [3.978, 0.544, 7.596], [3.627, 3.347, 6.221], [9.03, 6.176, 10.944], [0.548, 1.136, 10.075], [5.976, 8.555, 7.533], [4.214, 4.76, 5.622], [7.401, 4.099, 7.732], [2.667, 7.014, 16.096], [7.976, 7.419, 11.03], [3.824, 1.813, 9.853], [8.109, 4.675, 13.18], [1.082, 5.915, 9.248], [6.497, 7.99, 11.44], [4.301, 3.542, 11.89], [1.107, 10.358, 9.445], [9.24, 5.634, 12.43], [4.566, 9.791, 5.457], [4.319, 6.324, 6.117], [2.75, 1.586, 12.339], [2.46, 5.576, 10.026], [6.833, 4.318, 22.095], [9.42, 2.565, 23.193], [4.17, 9.568, 23.186], [2.15, 2.93, 18.418], [9.422, 9.565, 23.191], [8.273, 0.819, 23.619], [5.424, 6.066, 21.61], [2.702, 6.067, 21.806], [1.586, 4.318, 22.097], [7.606, 5.895, 19.251], [1.46, 7.512, 19.952], [8.924, 2.402, 19.555], [9.419, 6.064, 23.192], [5.464, 4.321, 23.57], [2.136, 1.232, 17.254], [1.797, 4.448, 19.968], [0.214, 7.82, 23.559], [4.101, 6.65, 18.82], [5.136, 5.569, 14.846], [1.586, 7.818, 22.089], [1.382, 6.07, 17.894], [8.272, 4.318, 23.621], [9.357, 0.061, 18.864], [0.213, 4.314, 23.567], [0.774, 8.876, 17.324], [7.054, 0.882, 19.86], [2.547, 7.748, 18.12], [0.862, 0.174, 18.369], [6.291, 9.752, 17.138], [6.835, 7.813, 22.091], [2.733, 7.294, 11.599], [2.699, 2.57, 21.809], [2.558, 4.073, 16.854], [0.199, 2.278, 18.622], [7.624, 2.767, 18.231], [0.175, 2.56, 21.611], [1.206, 5.496, 15.929], [7.954, 6.064, 21.799], [7.137, 7.863, 19.849], [5.421, 2.576, 21.61], [6.837, 0.818, 22.091], [2.699, 9.569, 21.798], [7.592, 9.598, 18.85], [5.462, 0.82, 23.558], [3.929, 4.051, 15.323], [4.127, 5.239, 20.061], [8.273, 7.811, 23.619], [6.553, 7.827, 15.45], [7.949, 2.57, 21.804], [3.023, 7.822, 23.616], [2.666, 9.621, 18.982], [4.17, 2.57, 23.196], [9.098, 4.436, 19.855], [1.584, 0.818, 22.092], [3.595, 8.994, 16.595], [3.023, 0.816, 23.617], [6.011, 7.237, 12.831], [0.172, 9.569, 21.606], [5.464, 7.818, 23.562], [5.708, 2.436, 18.769], [8.57, 6.231, 16.267], [3.022, 4.321, 23.626], [4.172, 6.068, 23.195], [0.274, 5.892, 19.513], [5.422, 9.564, 21.603], [9.289, 6.669, 18.5], [5.35, 10.471, 14.256], [4.454, 0.756, 18.993], [0.179, 6.063, 21.612], [2.339, 4.754, 14.46], [0.213, 0.813, 23.565], [7.946, 9.565, 21.809], [6.171, 4.46, 19.923], [3.25, 0.311, 19.339], [0.212, 9.571, 15.166], [0.282, 8.552, 16.056], [7.912, 5.429, 14.594], [3.245, 6.242, 10.928], [3.76, 2.248, 14.452], [9.934, 4.796, 16.345], [8.129, 8.418, 17.057], [10.431, 7.27, 15.722], [9.458, 1.804, 11.627], [6.925, 8.703, 16.464], [2.174, 0.578, 14.419], [2.172, 1.109, 19.86], [3.974, 3.47, 19.182], [4.368, 0.542, 16.074], [2.871, 1.52, 13.708], [4.135, 7.943, 14.474], [7.058, 5.692, 17.452], [3.481, 8.015, 15.652]]}, "structure_after_r2SCAN": {"cell_angstrom": [10.5, 10.5, 29.0], "elements": "Si O Si O O Si Si O Si O O O O Si O Si O O O O Si O Si O O Si Si Si O O O O Si O O Si O O O Si O O O Si O Si O O O O O O O Si Si O O O O O O O Si Si Si O Si O O Si O O Hf Hf Hf Hf Hf O O O Hf Hf O Hf Hf O O O O O O Hf O O O O O O Hf Hf O Hf O O O O O O Hf O O O Hf O Hf O Hf Hf O O O O O Hf O Hf O O O O O Hf Hf O Hf Hf O O O O O O O O O B O B O B O O O O Sm B O O O Sm B O O B", "tags": "11110010100100000000010111100001010100101010001010110011000111111111001122212222211122112112121211111212111212122212112122121212122112212111212211111111111111111111", "positions_angstrom": [[7.171, 4.799, 9.148], [4.791, 2.417, 16.846], [3.996, 1.956, 11.436], [1.361, 8.977, 12.77], [0.617, 8.298, 5.865], [5.634, 7.336, 8.546], [5.346, 6.908, 14.274], [6.863, 6.361, 8.996], [0.73, 10.098, 13.755], [8.092, 10.269, 7.942], [0.619, 5.64, 6.001], [5.471, 8.0, 10.057], [3.835, 1.949, 5.375], [0.667, 4.243, 6.831], [4.625, 6.351, 7.72], [8.202, 0.136, 6.347], [4.425, 3.103, 7.616], [7.179, 9.641, 5.535], [0.771, 4.534, 8.43], [8.822, 2.155, 8.576], [4.677, 1.736, 8.455], [5.978, 4.01, 9.895], [8.435, 2.931, 7.209], [3.919, 9.508, 12.062], [6.641, 4.685, 12.275], [5.382, 4.486, 11.335], [5.301, 10.2, 12.654], [1.352, 7.004, 6.461], [7.817, 1.752, 6.224], [5.42, 7.312, 5.374], [9.778, 3.491, 6.509], [2.027, 9.3, 10.219], [3.579, 0.453, 6.018], [8.565, 3.134, 13.134], [2.006, 3.444, 6.398], [2.554, 8.78, 11.719], [9.753, 10.49, 5.867], [1.272, 7.04, 8.095], [4.516, 5.811, 11.072], [5.799, 8.831, 5.94], [6.558, 9.437, 11.977], [2.869, 7.014, 5.913], [5.286, 1.155, 11.934], [7.788, 0.97, 8.99], [6.238, 1.427, 8.779], [0.658, 9.84, 6.363], [8.509, 4.825, 10.06], [2.009, 0.063, 5.808], [10.426, 6.493, 10.234], [0.725, 9.852, 7.972], [8.119, 0.641, 10.489], [10.213, 0.544, 13.046], [3.978, 0.544, 7.596], [3.627, 3.347, 6.221], [9.009, 6.129, 10.948], [0.657, 1.167, 10.009], [5.976, 8.555, 7.533], [4.214, 4.76, 5.622], [7.401, 4.099, 7.732], [2.439, 6.738, 15.931], [7.948, 7.362, 11.052], [3.809, 1.784, 9.836], [8.035, 4.617, 13.155], [1.068, 5.912, 9.241], [6.458, 7.932, 11.434], [4.262, 3.478, 11.869], [1.143, 10.342, 9.43], [9.212, 5.544, 12.42], [4.566, 9.791, 5.457], [4.319, 6.324, 6.117], [2.644, 1.519, 12.263], [2.44, 5.528, 9.996], [6.535, 4.007, 21.943], [9.123, 2.254, 23.041], [3.872, 9.256, 23.034], [1.912, 2.659, 18.26], [9.125, 9.254, 23.039], [7.976, 0.507, 23.467], [5.126, 5.755, 21.458], [2.404, 5.756, 21.654], [1.289, 4.007, 21.945], [7.342, 5.594, 19.126], [1.2, 7.22, 19.812], [8.703, 2.116, 19.428], [9.122, 5.753, 23.041], [5.166, 4.01, 23.418], [1.881, 0.965, 17.11], [1.521, 4.165, 19.812], [-0.084, 7.509, 23.407], [3.809, 6.334, 18.664], [4.953, 5.391, 14.706], [1.289, 7.507, 21.938], [1.096, 5.825, 17.724], [7.974, 4.007, 23.469], [9.102, -0.169, 18.814], [-0.085, 4.002, 23.415], [0.523, 8.618, 17.195], [6.736, 0.572, 19.749], [2.287, 7.473, 17.971], [0.588, -0.076, 18.223], [6.064, 9.522, 17.116], [6.538, 7.502, 21.939], [2.714, 7.204, 11.594], [2.402, 2.259, 21.657], [2.307, 3.852, 16.737], [-0.045, 2.017, 18.464], [7.368, 2.475, 18.145], [-0.123, 2.249, 21.459], [0.961, 5.242, 15.751], [7.656, 5.753, 21.647], [6.842, 7.552, 19.732], [5.123, 2.265, 21.458], [6.539, 0.507, 21.939], [2.402, 9.258, 21.646], [7.349, 9.32, 18.804], [5.165, 0.508, 23.406], [3.751, 3.879, 15.259], [3.81, 4.963, 19.931], [7.976, 7.5, 23.467], [6.311, 7.653, 15.41], [7.651, 2.258, 21.653], [2.725, 7.51, 23.464], [2.393, 9.34, 18.841], [3.872, 2.258, 23.044], [8.854, 4.158, 19.699], [1.286, 0.506, 21.94], [3.366, 8.693, 16.5], [2.725, 0.505, 23.465], [5.918, 7.161, 12.783], [-0.126, 9.258, 21.454], [5.166, 7.507, 23.41], [5.457, 2.195, 18.718], [8.37, 6.085, 16.216], [2.725, 4.01, 23.474], [3.874, 5.757, 23.043], [0.017, 5.614, 19.351], [5.125, 9.252, 21.451], [9.013, 6.44, 18.408], [5.281, 10.284, 14.23], [4.159, 0.505, 18.81], [-0.119, 5.752, 21.46], [2.149, 4.474, 14.332], [-0.084, 0.502, 23.413], [7.648, 9.254, 21.657], [5.894, 4.16, 19.783], [2.97, 0.029, 19.187], [0.076, 9.377, 15.041], [0.079, 8.333, 15.907], [7.713, 5.439, 14.492], [3.226, 6.172, 10.902], [3.651, 2.092, 14.376], [9.679, 4.594, 16.215], [7.942, 8.242, 16.963], [10.22, 7.066, 15.548], [9.508, 1.897, 11.57], [6.714, 8.513, 16.407], [2.057, 0.436, 14.319], [1.893, 0.819, 19.718], [3.687, 3.18, 19.112], [4.151, 0.32, 16.046], [2.75, 1.397, 13.626], [3.932, 7.74, 14.353], [6.832, 5.441, 17.319], [3.264, 7.748, 15.526]]}, "notes_on_the_results": {"known_limit": "Where our DFT code holds a lanthanide's 4f shell in the core, it uses pslibrary's PAW files with an added f projector. That projector was set by agreement with VASP, so a repeat in VASP isn't wholly independent. "}, "run_times": ["melt and quench of 2 cells with the learned potential PET-MAD, 64 runs (164 atoms): 2,184 to 7,458 s each on 4 vCPUs (AMD EPYC, Intel Xeon).", "r²SCAN relaxation in our DFT code, 128 runs (164 atoms): 127 to 865 s each on 16 vCPUs (AMD EPYC, Intel Xeon).", "HSE06 single point in our DFT code, 4 runs (164 atoms): 640 to 742 s each on 16 vCPUs (AMD EPYC, Intel Xeon)."]}